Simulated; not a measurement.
{"formula": "Y3Co3Al", "space_group": "Cmcm", "property": "magnetic moments under pressure", "method": {"name": "r²SCAN, from cells of slightly less and more volume with the shape and atoms relaxed, at 0 K", "program": "dft", "known_error": "In our tests of r²SCAN on three strongly magnetic metals, the net moment's fall with pressure was within 12% of the measured one in two of them, but three times too small in YFe₂, and in 29 crystals whose d ln m/d ln V was 1 or more, another meta-GGA found no magnetic order in half, and typically differed by a factor of two in the rest."}, "notes": ["The remaining notes are on the crystal's structure and ground state.", "r²SCAN puts the magnetic metals Cr, Fe and Co too low in energy beside many of their compounds, so one that has been made can seem unstable, most of all where that element is among its competing phases.", "r²SCAN can give a metal moments that are too large, or that the real one lacks, and can choose the wrong order."], "values": {"log_moment_slope_with_log_volume": 1.82, "hydrostatic_bulk_modulus_GPa": 80.1}, "structure": {"cell": {"a": 4.238, "b": 10.191, "c": 12.651}, "sites": [["Y", "4c", 0, -0.012, 0.25], ["Y", "8f", 0, 0.2765, 0.1062], ["Co", "4c", 0, 0.6689, 0.25], ["Co", "8f", 0, 0.4325, 0.5864], ["Al", "4a", 0, 0, 0]], "relaxed_in": "r²SCAN", "starting_structure": "a calculated one from the Alexandria database"}, "ground_state": {"method": "r²SCAN", "program": "dft", "energy_above_hull_meV_per_atom": 7, "magnetic_order": "ferromagnetic"}, "notes_on_the_results": {"notes": ["With 2% less and more volume (steps of 0.02 in ln V), and the shape and atoms relaxed, in the same magnetic order, the pressure changes by +1.67 and −1.54 GPa, which is a bulk modulus of 80.1 GPa. Each 1% of volume changes a by 0.24%, b by 0.47% and c by 0.29%.", "The integral of the spin density's size, which is 0.84 μB per atom, changes by −3.67% when squeezed and by +3.63% when stretched, so d ln m/d ln V is 1.82. The net moment changes by −0.025 and +0.024 μB per formula unit."]}, "run_times": {"this_property": ["r²SCAN relaxation in a fixed cell, 6 runs (14 atoms, 324 k-points, spin-polarised): from 52 s (2 steps) to 2.0 min (4 steps) on 16 vCPUs (Intel Xeon), summing to 8.8 min."]}}